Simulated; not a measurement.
{"formula": "Y5ZrAs6", "space_group": "C2/m", "property": "plasma frequency and Fermi velocity", "method": {"name": "r²SCAN", "program": "Our DFT code and BoltzTraP2 26.3.1", "known_error": "In our tests on 28 metals, its plasma frequencies missed the measured ones by 13% in the median and were mostly too high, most of all in the magnets Fe and FeSn, at 1.7 and 2.6 times the measured."}, "notes": ["BoltzTraP2 interpolated the bands from 214 irreducible k-points. The sums over the Fermi surface are at 300 K, without spin–orbit coupling. The plasma frequency is Drude's, unscreened. All electrons are taken to have one mean free path λ, which isn't calculated. Correlations that make electrons heavier are left out."], "structure": {"cell": {"a": 7.047, "b": 12.194, "c": 7.043, "beta": 109.53}, "sites": [["Y", "2a", 0, 0, 0], ["Y", "4g", 0, 0.3312, 0], ["Y", "4h", 0, 0.166, 0.5], ["Zr", "2d", 0, 0.5, 0.5], ["As", "4i", 0.258, 0, 0.7454], ["As", "8j", 0.2433, 0.3379, 0.7438]], "relaxed_in": "r²SCAN", "starting_structure": "a calculated one from the Alexandria database"}, "values": {"plasma_frequency_eV": 3.19, "rms_fermi_velocity_1e5_m_per_s": 7.17, "resistivity_times_mean_free_path_1e-16_ohm_m2": 35.3, "lowest_plasma_frequency_eV": 3.08, "highest_plasma_frequency_eV": 3.35, "resistivity_times_mean_free_path_along_best_axis_1e-16_ohm_m2": 31.9, "resistivity_times_mean_free_path_along_worst_axis_1e-16_ohm_m2": 37.6}, "ground_state": {"method": "r²SCAN", "program": "our DFT code", "energy_above_hull_meV_per_atom": 7, "magnetic_order": "none"}, "repeats": [{"of": "a sum over the Fermi surface", "report": ["Fermi surface at 300 K, on the structure that our DFT code relaxed, by BoltzTraP2 on VASP's bands in r²SCAN without spin–orbit coupling.", "The plasma frequency is 3.34 eV at 5° from the normal to the bc plane, 3.14 at 5° from c and 3.08 along b, with a root mean square of 3.19. The root-mean-square velocity is 7.15 × 10⁵ m/s. On its own k-mesh and at 300 K, this sum has 0.18 states per eV and atom at the Fermi level.", "With one mean free path for all electrons, the resistivity times that path is 31.9 × 10⁻¹⁶ Ω m² at 6° from the normal to the bc plane, 37.0 at 6° from c and 37.7 along b, with a harmonic mean of 35.3.", "Each run chooses its own uniform k-mesh, which here has 720 points, so part of any difference from another run may be the mesh's."], "run_times": {"this_calculation": ["BoltzTraP2, band interpolation and Boltzmann transport, 2 runs (12 atoms, 6 bands): 6 s (214 irreducible k-points) and 7 s (84 irreducible k-points) on 4 vCPUs (AMD EPYC)."]}}], "notes_on_the_results": {"notes": ["The plasma frequency is 3.35 eV at 5° from the normal to the bc plane, 3.14 at 5° from c and 3.08 along b, with a root mean square of 3.19. On their own k-mesh, these sums have 0.18 states per eV and atom at the Fermi level.", "The resistivity times λ is 31.9 × 10⁻¹⁶ Ω m² at 6° from the normal to the bc plane, 37.0 at 6° from c and 37.6 along b, with a harmonic mean of 35.3."]}, "run_times": {"this_property": ["Our DFT code, r²SCAN single point with band energies, 3 runs (12 atoms, 180 k-points): from 12 s (bands at 84 k-points) to 30 s (bands at 320 k-points) on 16 vCPUs (AMD EPYC), summing to 65 s.", "BoltzTraP2, band interpolation and Boltzmann transport, 2 runs (12 atoms, 6 bands): 7 s (84 irreducible k-points) and 7 s (214 irreducible k-points) on 4 vCPUs (AMD EPYC).", "Together these used 18 vCPU-minutes."]}}